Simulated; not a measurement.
{"formula": "La3Zn3Ge2SbO14", "space_group": "P321", "property": "piezoelectric response", "method": {"name": "r²SCAN, from the Berry phases and stresses of strained cells, the Born charges and the vibrations at Γ, at 0 K", "program": "dft", "known_error": "In our tests of r²SCAN on three crystals like wurtzite, d₃₃ was 2 to 20% from the measured one, and a soft crystal's coefficients, or those whose electrons' and atoms' parts largely cancel, can be much further off."}, "notes": ["The values leave out spin–orbit coupling.", "The remaining notes are on the crystal's structure and ground state.", "The gap in r²SCAN is typically 20 to 30% too narrow, by our tests."], "values": {"largest_longitudinal_e_C_per_m2": null, "largest_longitudinal_d_pC_per_N": null, "largest_shear_d_pC_per_N": null, "size_of_hydrostatic_d_pC_per_N": null, "largest_longitudinal_g_mV_m_per_N": null, "largest_thickness_coupling_k2_percent": null, "largest_shear_thickness_coupling_k2_percent": null, "largest_clamped_film_e31f_C_per_m2": null, "largest_harvesting_figure_GPa": null, "e_C_per_m2": null, "d_pC_per_N": null}, "structure": {"cell": {"a": 8.328, "c": 5.238}, "sites": [["La", "3e", 0.4214, 0, 0], ["Zn", "3f", 0.7633, 0, 0.5], ["Ge", "2d", "1/3", "2/3", 0.5501], ["Sb", "1a", 0, 0, 0], ["O", "2d", "1/3", "2/3", 0.2169], ["O", "6g", 0.0837, 0.2238, 0.2192], ["O", "6g", 0.1516, 0.681, 0.6993]], "relaxed_in": "r²SCAN", "starting_structure": "a calculated one from the Materials Project"}, "ground_state": {"method": "r²SCAN", "program": "dft", "energy_above_hull_meV_per_atom": 3, "magnetic_order": "none"}, "notes_on_the_results": {"notes": ["No reliable coefficients were found. A vibration at Γ is imaginary, at 57i cm⁻¹, so in r²SCAN the crystal would distort, unless zero-point motion or heat holds it. The response to a strain is given only at a minimum. That vibration's kinetic energy is 72% O and 24% La. Moving the atoms along the vibration at 57i cm⁻¹ would lower the space group to P3."]}, "run_times": {"this_property": ["r²SCAN DFPT Γ-point phonons, permittivity and Born charges with their ground state (23 atoms, 36 k-points, further k-points of its own for the field's response): 54 s on 16 vCPUs (AMD EPYC)."]}}